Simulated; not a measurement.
{"material": "amorphous Al₃₇Ca₃₂B₃₁ oxynitride with 7% N", "family": "silicate glasses and oxynitrides", "design": {"base": "Al", "second": "B", "second_percent": 31, "third": "Ca", "third_percent": 32, "fourth": null, "fourth_percent": 0, "nitrogen": 7}, "nominal_atomic_percent": {"Al": 16.12, "B": 13.51, "Ca": 13.95, "N": 3.95, "O": 52.47}, "method": "The learned potential PET-MAD-S 1.6 cooled 6 melts of about 101 atoms (starting temperature 3400 to 4100 K) at 95 to 110 K/ps, with its pressure corrected to DFT's, to 45% of their starting temperature, and then to 300 K in a few ps. r²SCAN+rVV10 then relaxed each glass's atoms and volume at 0 K. Springs kept the hot anions from pairing. So fast a quench leaves more disorder than a real glass has, and the composition may really crystallise or unmix. VASP then calculated the cells in r²SCAN+rVV10 at one k-point, without spin. A cell counts as relaxed if no force is over 0.15 eV/Å. A learned potential proposes how the ions follow a strain or a field, and directions in which it slides are pinned. That can leave one cell's modulus a fifth too high. The moduli are Voigt's averages, an upper bound. Neighbours are counted within 1.32 times the cation's usual distance to its three nearest anions, and their means are over the cations. The mean bond length averages each kind of bond's median. The formation energy is from the elements' crystals and molecules, whose runs had their own cutoff and k-meshes, with no correction. The electrons' responses are plain r²SCAN's. The spectrum is of independent electrons on a finer mesh, with the empty bands raised by HSE06's shift. Tauc's line is fitted where α is 30,000 to 200,000 per cm, and no gap is given where it ends well below the cells' lowest transitions. The index is at 633 nm, from ε∞ in a finite field, with that spectrum's dispersion.", "check_against_measurements": {"summary": "Against measurements on dense films and bulk glasses of oxides and oxynitrides, this method's mean error, and its root-mean-square error in a change, were: density 1% low and 5% (45 cases); Young's modulus 18% low and 21% (29 cases); index 1% high and 3% (34 cases); dielectric constant κ 3% low and 37% (76 cases); Tauc gap 13% low and 23% (31 cases, and 1 with no value). Over amorphous materials of all sorts, they were 1% high and 2% for 50 bond lengths, and 1% high and 13% for 53 coordination numbers. No formation energy or thermal conductivity was compared.", "properties": {"density": {"bar": "met", "least_change_taken_as_resolved": "12%"}, "Young's modulus": {"bar": "missed, with an error in a change of 21% (23% among films), against a bar of 11% and 64% for predicting no change", "least_change_taken_as_resolved": "26%"}, "refractive index": {"bar": "missed, with an error in a change of 4.1% among films, against a bar of 3.5% and 19% for predicting no change", "least_change_taken_as_resolved": "7%"}, "dielectric constant κ": {"bar": "missed, with an error in a change of 37% (45% among films), against a bar of 15% and 90% for predicting no change", "least_change_taken_as_resolved": "57%"}, "Tauc gap": {"bar": "missed, with an error in a change of 23%, against a bar of 9% and 39% for predicting no change", "least_change_taken_as_resolved": "26%"}, "mean bond length": {"bar": "missed, with an error in a change of 2.7% among films, against a bar of 2% and 22% for predicting no change", "least_change_taken_as_resolved": "4%"}, "mean coordination number": {"bar": "missed, with an error in a change of 13% (15% among films), against a bar of 10% and 69% for predicting no change", "least_change_taken_as_resolved": "17%"}}}, "density_g_per_cm3": {"mean": 2.721, "standard_error": 0.024, "cells": 6}, "youngs_modulus_gpa": {"mean": 80.624, "standard_error": 3.727, "cells": 6}, "refractive_index": {"mean": 1.67, "standard_error": 0.007, "cells": 4}, "static_dielectric_constant": {"mean": 8.853, "standard_error": 0.225, "cells": 4}, "tauc_gap_ev": {"mean": 5.663, "standard_error": 0.132, "cells": 4}, "mean_coordination": {"mean": 4.5, "standard_error": 0.047, "cells": 6}, "mean_bond_length_angstrom": {"mean": 1.98, "standard_error": 0.006, "cells": 6}, "formation_energy_ev_per_atom": {"mean": -2.944, "standard_error": 0.009, "cells": 6}, "reuss_lower_bound_on_youngs_modulus_gpa": 70.44, "neighbours": {"Al": {"N": {"number": 0.316, "median_distance_angstrom": 1.871}, "O": {"number": 3.867, "median_distance_angstrom": 1.772}}, "B": {"N": {"number": 0.427, "median_distance_angstrom": 1.42}, "O": {"number": 2.561, "median_distance_angstrom": 1.382}}, "Ca": {"N": {"number": 0.31, "median_distance_angstrom": 2.553}, "O": {"number": 6.036, "median_distance_angstrom": 2.4}}, "N": {"Al": {"number": 1.292, "median_distance_angstrom": 1.871}, "B": {"number": 1.458, "median_distance_angstrom": 1.42}, "Ca": {"number": 1.083, "median_distance_angstrom": 2.553}}, "O": {"Al": {"number": 1.192, "median_distance_angstrom": 1.772}, "B": {"number": 0.66, "median_distance_angstrom": 1.382}, "Ca": {"number": 1.594, "median_distance_angstrom": 2.4}}}, "spectrum": {"note": "Near and below the gap it includes the defect states that so fast a quench leaves.", "photon_energy_ev": [4.7, 5.2, 5.7, 6.2, 6.7, 7.2, 7.7, 8.2, 8.7], "epsilon_2": [0.002, 0.011, 0.042, 0.155, 0.341, 0.684, 1.001, 1.456, 1.925]}, "notes_on_the_results": {"remarks": ["HSE06's highest filled and lowest empty levels at Γ, which may be a defect's, lie 4.25, 5.23, 4.43, 4.69 eV apart in the cells. It puts the six levels on each side of the gap 1.09 eV further apart, on average, than r²SCAN does.", "Tauc's line is fitted to the cells' mean r²SCAN spectrum of independent electrons, raised by that much, where α is 30,000 to 200,000 cm⁻¹. α first reaches 10,000 cm⁻¹ at 5.90 eV and 100,000 cm⁻¹ at 7.10 eV.", "The cells' own indices are 1.670, 1.691, 1.663, 1.658, and those cells' mean density is 2.735 g/cm³."]}, "run_times": ["melt and quench on the learned potential PET-MAD-S 1.6 (with VASP's single points, to correct its pressure), 6 runs (101 atoms): 6,903 to 7,163 s each on 4 vCPUs (AMD EPYC).", "r²SCAN+rVV10 relaxation in VASP, 6 runs (101 atoms): 232 to 1,323 s each on 16 vCPUs (AMD EPYC).", "r²SCAN response to a field in VASP, 4 runs (101 atoms): 844 to 3,152 s each on 16 vCPUs (AMD EPYC, Intel Xeon).", "r²SCAN+rVV10 force constants in VASP, 4 runs (101 atoms): 573 to 686 s each on 16 vCPUs (AMD EPYC).", "r²SCAN+rVV10 elastic constants in VASP, 6 runs (101 atoms): 459 to 1,185 s each on 16 vCPUs (AMD EPYC, Intel Xeon).", "HSE06 levels in VASP, 4 runs (101 atoms): 114 to 214 s each on 16 vCPUs (AMD EPYC, Intel Xeon).", "r²SCAN optical spectrum in VASP, 4 runs (101 atoms): 539 to 827 s each on 16 vCPUs (AMD EPYC, Intel Xeon)."]}